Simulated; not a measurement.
{"formula": "C10H16N6S", "space_group": "P-1", "property": "spin–orbit splittings at the band edges", "method": {"name": "r²SCAN with spin–orbit coupling", "program": "dft", "known_error": "In our tests on 11 semiconductors with no atom heavier than tellurium, r²SCAN's split-off energies were typically 5% under the measured ones (in Carrier and Wei, arXiv:cond-mat/0403409), while its gaps are usually too narrow, and its spin splittings have had only one test against measurement (Sakano et al., arXiv:1205.3005)."}, "notes": ["The bands, and so the gap, were made self-consistent with spin–orbit coupling, with no atom moved.", "The crystal has an inversion, which with time reversal keeps every level twofold, so no band's spins are split.", "Coordinates of k are in the reciprocal axes of the conventional cell.", "The remaining notes are on the crystal's structure and ground state.", "In a crystal of molecules, the gap in r²SCAN+rVV10 was typically 35 to 45% narrower than by G₀W₀ in our tests."], "values": {"r²SCAN_gap_without_the_coupling_eV": 2.8, "r²SCAN_gap_with_the_coupling_eV": 2.8, "valence_top_at": "near k = (−0.13, 0.42, 0.29)", "conduction_bottom_at": "near k = (0.12, −0.08, 0.21)", "valence_spin_splitting_meV": 0, "valence_spin_splitting_coefficient_α_eV_Å": 0, "conduction_spin_splitting_meV": 0, "conduction_spin_splitting_coefficient_α_eV_Å": 0}, "structure": {"cell": {"a": 7.43, "b": 8.169, "c": 10.068, "alpha": 103.6, "beta": 102.48, "gamma": 92.11}, "sites": [["C", "2i", 0.0033, 0.2805, 0.1403], ["C", "2i", 0.0974, 0.0964, 0.7453], ["C", "2i", 0.109, 0.969, 0.8302], ["C", "2i", 0.1475, 0.4292, 0.2017], ["C", "2i", 0.2339, 0.8684, 0.0327], ["C", "2i", 0.2372, 0.9909, 0.9579], ["C", "2i", 0.2409, 0.7664, 0.5228], ["C", "2i", 0.3644, 0.8827, 0.1707], ["C", "2i", 0.3672, 0.5212, 0.7792], ["C", "2i", 0.4498, 0.6175, 0.3871], ["H", "2i", -0.0103, 0.0528, 0.6492], ["H", "2i", 0.0658, 0.2176, 0.8054], ["H", "2i", 0.0913, 0.7589, 0.5098], ["H", "2i", 0.132, 0.4166, 0.3961], ["H", "2i", 0.133, 0.5204, 0.1372], ["H", "2i", 0.2281, 0.1201, 0.7168], ["H", "2i", 0.2443, 0.4594, 0.7007], ["H", "2i", 0.2937, 0.8888, 0.5138], ["H", "2i", 0.2888, 0.883, 0.2525], ["H", "2i", 0.3058, 0.752, 0.6271], ["H", "2i", 0.333, 0.1039, 1.0004], ["H", "2i", 0.3311, 0.2728, 0.2646], ["H", "2i", 0.3504, 0.6544, 0.8182], ["H", "2i", 0.3867, 0.4627, 0.8683], ["H", "2i", 0.4453, 0.7732, 0.1654], ["H", "2i", 0.4587, 0.9975, 0.2029], ["N", "2i", 0.0111, 0.1694, 0.219], ["N", "2i", 0.1112, 0.7302, 0.9829], ["N", "2i", 0.1262, 0.5096, 0.3425], ["N", "2i", 0.2793, 0.6303, 0.4136], ["N", "2i", 0.3275, 0.3607, 0.2061], ["N", "2i", 0.4721, 0.488, 0.2812], ["S", "2i", 0.3721, 0.237, 0.518]], "relaxed_in": "r²SCAN+rVV10", "starting_structure": "a measured one from the Crystallography Open Database"}, "ground_state": {"method": "r²SCAN+rVV10", "program": "dft", "energy_above_hull_meV_per_atom": 222, "magnetic_order": "none"}, "notes_on_the_results": {"notes": ["Without the coupling, neither edge is a threefold level that lies clear of the other bands, so no split-off energy is given.", "The remaining notes are on the crystal's structure and ground state.", "Its volume ends 9% smaller than in the measured structure from which it began. The calculation leaves out thermal and zero-point expansion."]}, "run_times": {"this_property": ["r²SCAN single point, 2 runs (66 atoms): 5 s (18 k-points) and 22 s (75 k-points) on 16 vCPUs.", "r²SCAN single point with band energies, 2 runs (66 atoms, 18 k-points): 8 s (bands at 31 k-points) and 42 s (bands at 80 k-points) on 16 vCPUs.", "r²SCAN+SOC single point with band energies (66 atoms, 18 k-points, with a search for the band edges over many further k-points): 31 s on 16 vCPUs (Intel Xeon).", "Together these used 29 vCPU-minutes."]}}